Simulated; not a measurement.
{"formula": "LiBa2ReN4", "space_group": "P2_1/m", "property": "point defect", "of": {"defect": "Li on Ba's site", "site": ["Ba", "2e", 0.6912, 0.25, 0.4217]}, "method": {"name": "r²SCAN supercell at one k-point, searched from several starting structures in PBEsol, relaxed in VASP, given its energies by single points in our DFT code, corrected for its size, and set against HSE06's band edges", "program": "VASP 6.6.1 for the supercells' structures, with our DFT code for their energies, our DFT code for the band edges and the permittivity, and pydefect 0.10.1 for the correction", "known_error": "This sort of defect wasn't checked systematically, but donors' levels deeper than 0.1 eV were 0.4 eV from measured ones on average, and anion vacancies' 0.6 eV, and localised holes were up to 0.8 eV too deep; formation energies were 0.5 eV off for Schottky and Frenkel pairs, nearly all in halides, and a like calculation of neutral oxygen vacancies was 0.8 eV off. All those tests but the oxygen vacancies' had VASP's energies for the supercells, and not our DFT code's. The cells weren't relaxed again in our DFT code, which would usually change the energies only slightly."}, "notes": ["Charges from +1 to −1 were calculated, in a supercell of 64 atoms whose images lie 10.1 Å apart. There, at one mean-value k-point, away from Γ, VASP relaxed eleven defect structures with PBEsol, and then, with r²SCAN, the best at each charge that the defect held. A relaxation stops, often at its first step in the second functional, once it is predicted to gain under 4 meV more in the first or 8 meV in the second, and that gain is counted. One that runs out of steps may have up to 50 meV left. The size correction (after Kumagai and Oba) uses a static permittivity of 12.5 to 14.1 by axis. Of two sites it is on the one that is lowest at a charge of −1, by 0.22 eV in PBEsol. Its other charges were started only there, and on another site its levels may differ.", "N₂ is taken as no richer than at 1000 K and 1 bar, and all else is at 0 K.", "The remaining notes are on the crystal's structure and ground state.", "The gap in r²SCAN is typically 20 to 30% too narrow, by our tests."], "caution": "Some of these results are doubtful; see the notes after them.", "values": {"host_band_gap_eV": 2.82, "stable_charges": null, "transition_levels": [{"charges": "0/-1", "above_valence_band_eV": null, "below_conduction_band_eV": null}], "formation_energy_with_fermi_level_at_valence_band_top_eV": {"0": 2.84, "-1": 3.46}, "formation_energy_with_fermi_level_in_mid_gap_eV": 2.05, "growth_for_these_energies": {"favours_the_defect": "most", "chemical_potentials_from_elements_at_0_K_eV": {"Li": -0.77, "Ba": -1.58}, "in_equilibrium_with": ["N₂ gas at 1000 K and 1 bar", "elemental Re", "solid Li₅ReN₄ from the Materials Project"]}, "opposite_growth": {"chemical_potentials_from_elements_at_0_K_eV": {"Li": -0.25, "Ba": 0.0}, "in_equilibrium_with": ["solid Ba₃ReN₄ (structure by analogy)"], "adds_to_formation_energy_eV": 1.06}, "unpaired_electrons": {"0": 1, "-1": 0}}, "structure": {"cell": {"a": 6.54, "b": 6.002, "c": 7.485, "beta": 109.71}, "sites": [["Li", "2e", 0.15, 0.25, 0.3644], ["Ba", "2e", 0.6912, 0.25, 0.4217], ["Ba", "2e", 0.7647, 0.25, 0.946], ["Re", "2e", 0.2073, 0.25, 0.7861], ["N", "2e", 0.3727, 0.25, 0.0337], ["N", "2e", 0.3793, 0.25, 0.6343], ["N", "4f", 0.032, 0.0077, 0.7347]], "relaxed_in": "r²SCAN", "starting_structure": "a calculated one from the Materials Project"}, "ground_state": {"method": "r²SCAN", "program": "our DFT code", "energy_above_hull_meV_per_atom": 0, "magnetic_order": "none"}, "notes_on_the_results": {"notes": ["Aligned by the mean electrostatic potential, HSE06's valence-band top lies 0.46 eV below r²SCAN's, and its conduction-band bottom 0.23 eV above r²SCAN's, whose gap is 2.13 eV with the supercell's settings. These values leave out spin–orbit coupling, which hardly changes the ground state's gap. Unless it is said below, a deep level stays put while those edges move, so its depth changes by that edge's shift.", "The formation energies and levels are from single points in our DFT code with r²SCAN, at the same k-point, on the structures that VASP relaxed: the perfect cell's and the defect's at charges of +1, 0 and −1, and also as the trapped hole distorts it. The elements' energies are our DFT code's too, as the chemical potentials are. The structures, the spins, the orbitals that decide which states count and the relaxation that follows a capture are VASP's. So are r²SCAN's own gap and band edges above, and the energy by which the perfect crystal traps a carrier, which therefore compares only roughly with the energies here.", "At the level (0/−1) the hole is localised on and around one N (one with 4 Ba and 1 Re neighbours). Its energy is taken from the orbital that it empties, in the distorted cell with that orbital filled, since r²SCAN would spread it out, and moves with the valence-band top from r²SCAN to HSE06. In our tests holes that spread this far over their neighbours came out 0.2 to 0.3 eV too deep in a cell of the usual size. It isn't known whether the defect can turn positive, since no starting structure put a second hole into the first one's distortion.", "At a charge of −1, it has 3 N at 2.08 to 2.21 Å, 2 Li at 2.44 to 2.70 Å and 1 Re at 2.64 Å, where Ba had 8 N at 2.91 to 3.04 Å, 4 Li at 3.17 to 3.42 Å and 2 Re at 3.54 Å (of which 2 Li are now 4.10 to 4.14 Å away, 1 Re is now 4.50 Å away and 5 N are now 3.40 to 4.40 Å away), and lies 1.3 Å off the site. At a charge of 0 the defect has the localised hole. 32% of its orbital is on one N, with 39% in all on three more N nearby. The first N's bond to Re, of 1.81 Å, lengthens by 0.01 Å, and its 4 bonds to Ba, of 2.86 to 3.32 Å, lengthen by between 0.00 and 0.13 Å.", "By this method a hole also traps itself in the perfect crystal, by perhaps 0.25 eV, so no more than the rest of its depth binds it to the defect.", "Only the nearest neighbours are listed, so longer bonds may be left out. HSE06 often makes so wide a gap too narrow, by a few tenths of an eV or, in the widest, by over 2 eV, so levels may lie further from one edge or both than is given, and one just inside the true gap may be missed. The edges' error also passes into the formation energies of charged states, and of those with a shallow or localised carrier.", "With two or more holes, this defect may have a lower structure than the search found, since the atoms around it can then bond or move in more ways than were tried. So the values that this is likeliest to change aren't given, and the others are for the structures that were found."]}, "run_times": {"this_property": ["Our DFT code, r²SCAN single point (16 atoms, 36 k-points): 10 s on 4 vCPUs (AMD EPYC).", "Our DFT code, HSE06 single point with band energies (16 atoms, 36 k-points, bands at 2 k-points): 1.7 min on 16 vCPUs (AMD EPYC).", "Our DFT code, r²SCAN single point with band energies (16 atoms, 80 k-points, bands at 4 k-points): 13 s on 4 vCPUs (AMD EPYC).", "Our DFT code, r²SCAN DFPT Γ-point phonons, permittivity and Born charges with their ground state (16 atoms, 60 k-points, further k-points of its own for the field's response): 42 s on 16 vCPUs (AMD EPYC).", "pydefect, finite-size charge corrections, 22 runs: 2 to 3 s each on 4 vCPUs (Intel Xeon), summing to 45 s.", "Our DFT code, r²SCAN single point, 5 runs (64 atoms, 1 k-point): from 16 s to 55 s (both of those: charged cell) on 4 vCPUs (Intel Xeon), summing to 2.9 min.", "Our DFT code, r²SCAN single point with band energies (16 atoms, 80 k-points, bands at 14 k-points): 26 s on 4 vCPUs (Intel Xeon).", "Its runs, timed or not, include those on the perfect crystal, and any on an element, but not those behind its hull of competing phases."]}}